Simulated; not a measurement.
{"formula": "Co3SnTe5", "space_group": "P2/m", "property": "electric field gradients and quadrupole couplings", "method": {"name": "r²SCAN", "program": "dft", "known_error": "In our tests on 74 crystals, none a known magnet or with a U, 83 quadrupole couplings lay typically 10% from the measured ones, but small ones can be far off, and in four salts with nearly degenerate d orbitals Fe's Mössbauer splittings were mostly 1.6 to 3 times too large."}, "notes": ["The gradients are for atoms at rest. Vzz is the tensor's principal value of largest size. A coupling is the size of eQVzz/h, for the isotope's tabulated quadrupole moment Q (Stone, IAEA, INDC(NDS)-0833, 2021). A site's number counts its element's sites in the structure's order.", "Spin–orbit coupling is left out, which can move the gradients at and beside Sn and Te. In our tests it moved some heavy elements' by next to nothing, and Bi's in Bi₂Se₃ by over half.", "The gradients are those of the magnetic state, whose order, uneven filling of the orbitals or slight distortion can give a site a gradient or an asymmetry that the structure's symmetry forbids. Where it makes a site's atoms differ, the largest is given. An NQR line leaves out the hyperfine field of that order, which would split it.", "The remaining notes are on the crystal's structure and ground state.", "r²SCAN can give a metal moments that are too large, or that the real one lacks, and can choose the wrong order.", "r²SCAN puts the magnetic metals Cr, Fe and Co too low in energy beside many of their compounds, so this crystal's energy above the hull may be too high."], "caution": "Some of these results are doubtful; see the notes after them.", "structure": {"cell": {"a": 6.268, "b": 3.879, "c": 15.941, "beta": 90.81}, "sites": [["Co", "1a", 0, 0, 0], ["Co", "1h", 0.5, 0.5, 0.5], ["Co", "2m", 0.0084, 0, 0.6648], ["Co", "2n", 0.4953, 0.5, 0.838], ["Sn", "2m", 0.3555, 0, 0.2575], ["Te", "2m", 0.3639, 0, 0.9257], ["Te", "2m", 0.3703, 0, 0.5938], ["Te", "2n", 0.1365, 0.5, 0.424], ["Te", "2n", 0.1421, 0.5, 0.0962], ["Te", "2n", 0.1454, 0.5, 0.7578]], "relaxed_in": "r²SCAN", "starting_structure": "a guess, made by putting other elements into another crystal's structure, and relaxing or resizing it with learned potentials"}, "values": {"sites": {"Co1": {"Vzz_1e21_V_per_m2": 2.13, "asymmetry": 0.83, "Vzz_axis": "at 20° to its shortest bond (to Te)", "isotope": "59Co", "quadrupole_coupling_size_MHz": 21.6, "highest_NQR_line_MHz": 4.28}, "Co2": {"Vzz_1e21_V_per_m2": -2.28, "asymmetry": 0.93, "Vzz_axis": "along b", "isotope": "59Co", "quadrupole_coupling_size_MHz": 23.2, "highest_NQR_line_MHz": 4.5}, "Co3": {"Vzz_1e21_V_per_m2": -1.43, "asymmetry": 0.21, "Vzz_axis": "along its bonds to Sn and Te", "isotope": "59Co", "quadrupole_coupling_size_MHz": 14.5, "highest_NQR_line_MHz": 3.09}, "Co4": {"Vzz_1e21_V_per_m2": 2.94, "asymmetry": 0.81, "Vzz_axis": "towards a neighbouring Te", "isotope": "59Co", "quadrupole_coupling_size_MHz": 29.9, "highest_NQR_line_MHz": 5.96}, "Sn": {"Vzz_1e21_V_per_m2": 17.2, "asymmetry": 0.65}, "Te1": {"Vzz_1e21_V_per_m2": 33.0, "asymmetry": 0.41}, "Te2": {"Vzz_1e21_V_per_m2": 8.5, "asymmetry": 0.19}, "Te3": {"Vzz_1e21_V_per_m2": 29.9, "asymmetry": 0.4}, "Te4": {"Vzz_1e21_V_per_m2": 28.5, "asymmetry": 0.37}, "Te5": {"Vzz_1e21_V_per_m2": 31.1, "asymmetry": 0.31}}}, "ground_state": {"method": "r²SCAN", "program": "dft", "energy_above_hull_meV_per_atom": 22, "magnetic_order": "ferromagnetic"}, "notes_on_the_results": {"notes": ["At Co2, a coarser mesh of k-points changes the gradient by 5%.", "By Löwdin's projections, Co1's d orbitals hold 7.95 electrons, and dxy + dx²−y² − (dxz + dyz)/2 − dz² is +0.06, with z along the axis of Vzz; Co2's d orbitals hold 7.98 electrons, and dxy + dx²−y² − (dxz + dyz)/2 − dz² is −0.04, with z along the axis of Vzz; Co4's d orbitals hold 8.05 electrons, and dxy + dx²−y² − (dxz + dyz)/2 − dz² is +0.12, with z along the axis of Vzz. These counts move charge from anions to cations, so they compare only between sites with like neighbours, and to about 0.03 electron. A positive imbalance makes Vzz more positive, but uneven p orbitals, which aren't counted, often outweigh it.", "At Sn, Te1, Te2, Te3, Te4 and Te5, a coarser mesh of k-points may change the gradient by up to a quarter, or by 0.04 × 10²¹ V/m² where it is small.", "Where the asymmetry is near 1, Vzz's sign and axis say little."]}, "run_times": {"this_property": ["r²SCAN single point with electric field gradients, 2 runs (18 atoms, spin-polarised): 93 s (224 k-points) and 2.7 min (448 k-points) on 16 vCPUs (AMD EPYC).", "r²SCAN single point (18 atoms, 264 k-points, spin-polarised): 2.2 min on 16 vCPUs (AMD EPYC).", "Together these used 1.7 vCPU-hours."]}}